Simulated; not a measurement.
{"fragment": "N2H4", "formula": "H4N2", "face": "β-Mo₂N(001)", "about": "Part of a network of reactions for the thermal atomic layer deposition of Mo2N on itself. The slab was cut from the crystal at rev-vdW-DF2's lattice (a = 4.244, c = 7.987 Å), and is 10.3 Å thick, with its lowest 67% of atoms held and Mo and N outermost. In rev-vdW-DF2 it had the lowest surface energy of 12 endings with the film's own formula, of 8 low-index faces that aren't polar, each in its smallest cell. In rev-vdW-DF2's tests of this slab with Cl, CO and an adatom, a finer k-mesh than the energies' moved an energy of adsorption by up to 0.03 eV (1.3%), a wider cell (where the site was the same) by 0.01 eV (0.4%), and more held layers by 0.01 eV (0.6%), where the percentages are of those energies' mean size. In rev-vdW-DF2 3.5% of the bulk crystal's phonon modes are imaginary, down to 125i cm⁻¹, so it may distort, though this slab didn't. By that functional's static energies this ending would take up more N wherever the film is stable, so a lone fragment here binds to a face that would probably be partly covered. Vibrations are taken on a rigid slab, so by the reduced mass the stretch of a bond to one of its N, other than H's, can be a quarter or more too low. The film is taken to be this form of the crystal, though it may grow in another, or be amorphous.", "method": "Plane-wave PAW DFT. rev-vdW-DF2 made the structures and vibrations, from starts that learned potentials proposed, and r²SCAN+rVV10, optB88-vdW and RPBE are single points on those structures. optB88-vdW is close kin to rev-vdW-DF2, so their agreement shows little, and RPBE has no dispersion, so it binds large fragments too weakly. A star marks what is adsorbed. Each fragment is alone in its cell on a clean face, where a film that grows is crowded and rough. Energies are electronic, with no zero-point energy unless they say so. The slab is Mo72N36, with its lowest 72 atoms held, in a cell of 1.08 nm² by 27.5 Å, with a dipole correction. Its k-mesh is 2×2 shifted for structures and 3×3 shifted for energies, which are extrapolated from a Gaussian smearing of 0.2 eV. Each energy had a search for lower electronic states. rev-vdW-DF2's also tested for a magnet, and the other methods have spin only where it found one. Free molecules and solids were relaxed in rev-vdW-DF2 too, in cells and meshes of their own, and each method has one cutoff for them and the slab. Atoms count as bonded within 1.22 times the sum of their covalent radii plus 0.1 Å, and hollows of different stacking aren't told apart. Wavenumbers are with the slab held still, so by the reduced mass the stretch of a bond to one of its atoms is too low, by up to about half where that atom is much the lighter.", "search": "The learned potential PET-MAD relaxed 40 starts, which were made by docking it at random sites. It then tried 16 changes to the lowest. Another learned potential relaxed 96 more starts. DFT relaxed 3 of the proposed structures.", "known_errors": ["Against 9 binding energies of H, O and small molecules on Ru, Rh and Ir, derived from measurements, the mean absolute error was 0.33 eV (29% of the mean size) in rev-vdW-DF2, 0.49 (43%) in r²SCAN+rVV10, 0.33 (29%) in optB88-vdW and 0.29 (25%) in RPBE. In rev-vdW-DF2, all of them were too strong. RPBE's error is mostly that of NH₃ and two alkanes, which it binds too weakly or not at all. In rev-vdW-DF2, 7 differences between them of over 0.2 eV (0.61 on average) were 25% off, and 100% had the right sign. So rev-vdW-DF2 missed our pass mark (0.2 eV and 25%, with differences under 50% off and 85% right in sign). Trends between faces are barely tested. No measured case had a halogen, a precursor or a large ligand, or was on Mo or a compound.", "A random 75 early fragments were searched again, about three times as hard and from another seed. In rev-vdW-DF2 that found a state over 0.1 eV lower (3% of a mean formation energy) in 6 of them, by at most 0.8 eV. The larger ones among them had had about 50 to 65 starts on PET-MAD, where later ones have 112."], "adsorption_energy_eV": {"reaction": "N2H4(g) → N2H4*", "rev-vdW-DF2": -1.81, "r²SCAN+rVV10": -1.91, "optB88-vdW": -1.79, "RPBE": -0.84, "range": "1.07 eV, 67% of their mean size (0.12 eV without RPBE)", "signs": "agree"}, "formation_energy_eV": {"reaction": "2 NH3(g) → N2H4* + H2(g)", "rev-vdW-DF2": 0.08, "r²SCAN+rVV10": 0.14, "optB88-vdW": 0.09, "RPBE": 1.18, "range": "1.10 eV, 295% of their mean size (0.06 eV without RPBE)", "signs": "agree"}, "desorption": {"about": "Whole, by detailed balance with an ideal gas, assuming that every collision sticks with no barrier, on 15 sites a nm². It may react sooner. The adsorbate's atoms vibrate harmonically on a rigid slab, with imaginary modes and those under 50 cm⁻¹ raised to that, which understates the entropy of what is loosely bound.", "°C": [200, 300, 400], "rev-vdW-DF2_zero_point_change_on_adsorbing_eV": 0.08, "free_energy_of_adsorption_at_10_Pa_eV": {"rev-vdW-DF2": [-0.5, -0.24, 0.02], "r²SCAN+rVV10": [-0.6, -0.33, -0.07], "optB88-vdW": [-0.48, -0.21, 0.05], "RPBE": [0.48, 0.74, 1.0]}, "log10_rate_constant_per_s": {"rev-vdW-DF2": [-1.1, 2.0, 4.3], "r²SCAN+rVV10": [-2.2, 1.2, 3.5], "optB88-vdW": [-0.9, 2.2, 4.4], "RPBE": [9.2, 10.6, 11.6], "range": [11.4, 9.4, 8.1], "range_without_RPBE": [1.3, 1.0, 0.9]}}, "in_rev-vdW-DF2": {"bonded": "N to 1 Mo (×2)", "bonds_to_the_slab_Å": {"N1–Mo(s)": [2.34], "N4–Mo(s)": [2.28]}, "own_bonds_Å": {"N1–H2": 1.04, "N1–H3": 1.03, "N1–N4": 1.47, "N4–H5": 1.03, "N4–H6": 1.03}, "bader_charge_e": 0.04, "bader_charges_e": {"N1": -0.72, "H2": 0.36, "H3": 0.36, "N4": -0.71, "H5": 0.37, "H6": 0.38}, "work_function_eV": {"clean": 4.15, "with_it": 3.22}, "d_band_centre_of_the_bonded_atoms_when_clean_eV": -0.3, "largest_move_of_a_slab_atom_Å": 0.12, "wavenumbers_cm-1": "133 158 183 298 388 497 564 880 1056 1079 1187 1336 1520 1547 3126 3284 3295 3372", "poses_and_their_eV_above_it_on_the_structures_mesh": [["N to 1 Mo (×2)", 0.0], ["N to 1 Mo", 0.31]], "structure_Å": "N1 0.00 0.00 1.89; H2 0.00 -1.04 1.85; H3 -0.44 0.30 2.77; N4 1.41 0.40 1.86; H5 1.96 -0.14 2.54; H6 1.45 1.39 2.12; Mo(s) -0.87 0.43 -0.24; Mo(s) 2.05 0.43 -0.33"}, "run_times": ["a search for a fragment's poses with the learned potential PET-MAD (114 atoms): 225 s on 16 vCPUs (AMD EPYC).", "relaxations with a learned potential, and not DFT (114 atoms): 16 s on one shared H100.", "rev-vdW-DF2 relaxation of a slab, 4 runs (108 to 114 atoms): 56 to 306 s each on 16 vCPUs (AMD EPYC, Intel Xeon).", "rev-vdW-DF2 single point on a slab, with a search for lower electronic states, 3 runs (108 to 114 atoms): 31 to 1,487 s each on 16 vCPUs (AMD EPYC, Intel Xeon).", "r²SCAN+rVV10 single point on a slab, with a search for lower electronic states, 2 runs (108 to 114 atoms): 198 to 227 s each on 16 vCPUs (AMD EPYC).", "optB88-vdW single point on a slab, with a search for lower electronic states, 2 runs (108 to 114 atoms): 95 to 281 s each on 16 vCPUs (Intel Xeon).", "RPBE single point on a slab, with a search for lower electronic states, 2 runs (108 to 114 atoms): 59 to 122 s each on 16 vCPUs (AMD EPYC, Intel Xeon).", "rev-vdW-DF2 force constants of an adsorbate by finite differences in the DFT code (114 atoms): 630 s on 16 vCPUs (AMD EPYC)."]}